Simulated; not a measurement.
{"formula": "Ba9Nb2O(CN2)N8", "space_group": "P-1", "property": "orbital make-up of the electronic states", "method": {"name": "r²SCAN, with Löwdin's projections of the states", "program": "our DFT code", "known_error": "In our tests on 61 crystals, our DFT code and VASP agreed within 0.05 eV on a centre and 1 point on a share nine times in ten, but another choice of orbitals often changes a share by 10 to 60% of itself, and typically moves a centre by 0.1 eV, or by 0.3 for an early metal's d and 0.7 for a metal's p."}, "notes": ["Our DFT code projects the states on free atoms' orbitals, made orthogonal by Löwdin's method, and our own script averages over energy, so counts and shares are approximate.", "A shell's centre is the mean energy of the middle 80% of its filled states, over all its element's atoms, and its marks are the means around their 10% and 90% points. Its count includes its share of the bonds, so a formally empty shell has one too.", "What a shell has below the lowest energy that is counted, as in the 2s bands of N, O and F, is left out, so its count can be short.", "Energies are from the valence-band top, and states are counted down to −12 eV, or −17 for Ba 5p. A shell may have gaps between its marks, so its centre is a mean and needn't be a level. Weight in a distant band can pull a mark far out, and the centre too.", "The shares of the highest filled and the lowest empty state are means over any states that are degenerate with them. Those within 0.3 eV can differ, since a flatter band nearby can outweigh that state.", "The rest of the states lies in shells that aren't named, such as most elements' outer s, or in no orbital, as between the atoms. Most metals' empty p shells aren't projected on, so their neighbours' counts and shares take in part of that weight.", "The empty d shell of Ba is projected on for the shares, and not for the counts.", "The d shell of Ba is wide enough to take in part of the neighbours' states, so its weight in the filled states can be too high.", "These states are calculated without spin–orbit coupling, which would split Ba 5p.", "The remaining notes are on the crystal's structure and ground state.", "The gap in r²SCAN is typically 20 to 30% too narrow, by our tests."], "values": {"filled_shells": {"Ba 5p": {"electrons_per_atom": 5.9, "centre_eV": -12.16, "lower_mark_eV": -13.4, "upper_mark_eV": -10.9}, "Nb 4d": {"electrons_per_atom": 3.5, "centre_eV": -2.15, "lower_mark_eV": -7.2, "upper_mark_eV": -1.6}, "C 2p": {"electrons_per_atom": 2.0, "centre_eV": -5.92, "lower_mark_eV": -6.1, "upper_mark_eV": -5.7}, "O 2p": {"electrons_per_atom": 5.3, "centre_eV": -1.87, "lower_mark_eV": -2.3, "upper_mark_eV": -1.4}, "N 2p": {"electrons_per_atom": 4.4, "centre_eV": -1.37, "lower_mark_eV": -4.2, "upper_mark_eV": -0.2}}, "shares_within_0.3_eV_of_the_valence_band_top_percent": {"N 2p": 81, "Ba 5d": 13, "O 2p": 1, "Nb 4d": 1, "the rest": 5}, "shares_within_0.3_eV_of_the_conduction_band_bottom_percent": {"Ba 5d": 77, "N 2p": 7, "Nb 4d": 6, "C 2p": 1, "O 2p": 1, "the rest": 8}, "shares_of_the_highest_filled_state_percent": {"N 2p": 83, "Ba 5d": 10, "O 2p": 1, "the rest": 6}, "shares_of_the_lowest_empty_state_percent": {"Ba 5d": 76, "N 2p": 7, "Nb 4d": 6, "C 2p": 1, "O 2p": 1, "the rest": 9}}, "structure": {"cell": {"a": 8.021, "b": 9.64, "c": 12.656, "alpha": 76.04, "beta": 85.77, "gamma": 87.89}, "sites": [["Ba", "2i", 0.0012, 0.1796, 0.0803], ["Ba", "2i", 0.03, 0.879, 0.3719], ["Ba", "2i", 0.0382, 0.5696, 0.2266], ["Ba", "2i", 0.2341, 0.791, 0.6582], ["Ba", "2i", 0.2449, 0.4859, 0.4982], ["Ba", "2i", 0.3257, 0.9183, 0.1187], ["Ba", "2i", 0.4673, 0.2593, 0.1179], ["Ba", "2i", 0.4858, 0.4313, 0.7763], ["Ba", "2i", 0.4908, 0.1167, 0.6079], ["Nb", "2i", 0.23, 0.1353, 0.8368], ["Nb", "2i", 0.2325, 0.2022, 0.3795], ["C", "2i", 0.2381, 0.558, 0.9657], ["O", "2i", 0.283, 0.6994, 0.3227], ["N", "2i", 0.0057, 0.8655, 0.1212], ["N", "2i", 0.0437, 0.3294, 0.4152], ["N", "2i", 0.1973, 0.5751, 0.8713], ["N", "2i", 0.2122, 0.1307, 0.2477], ["N", "2i", 0.2378, 0.032, 0.4986], ["N", "2i", 0.2592, 0.2947, 0.7062], ["N", "2i", 0.2858, 0.5517, 0.0573], ["N", "2i", 0.3012, 0.9537, 0.8006], ["N", "2i", 0.3568, 0.1726, 0.9533], ["N", "2i", 0.4402, 0.3068, 0.378]], "relaxed_in": "r²SCAN", "starting_structure": "a measured one from the Crystallography Open Database"}, "ground_state": {"method": "r²SCAN", "program": "our DFT code", "energy_above_hull_meV_per_atom": 0, "magnetic_order": "none"}, "notes_on_the_results": {"notes": ["The highest energy at which Ba 5p holds most of the states is −10.72 eV, with no empty range between that and the next filled states."]}, "run_times": {"this_property": ["Our DFT code, r²SCAN single point with density of states, 2 runs (46 atoms, 36 k-points, 210-point k-mesh for the density of states): 5.2 to 6.1 min each on 16 vCPUs (AMD EPYC).", "Of these, the runs added for the analysis of the shells (methods run: r²SCAN) used 97 vCPU-minutes.", "Of these, the runs added for the analysis of the band edges (methods run: r²SCAN) used 83 vCPU-minutes.", "A calculation may also rest on runs that weren't added for it."]}}